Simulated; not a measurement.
{"formula": "TlPbVO5", "space_group": "C2/c", "property": "spin–orbit splittings at the band edges", "method": {"name": "r²SCAN with spin–orbit coupling", "program": "dft", "known_error": "In our tests on 11 semiconductors with no atom heavier than tellurium, r²SCAN's split-off energies were typically 5% under the measured ones (in Carrier and Wei, arXiv:cond-mat/0403409), while its gaps are usually too narrow, and its spin splittings have had only one test against measurement (Sakano et al., arXiv:1205.3005)."}, "notes": ["The bands, and so the gap, were made self-consistent with spin–orbit coupling, with no atom moved.", "The crystal has an inversion, which with time reversal keeps every level twofold, so no band's spins are split.", "Coordinates of k are in the reciprocal axes of the conventional cell.", "The remaining notes are on the crystal's structure and ground state.", "In our tests on thirteen oxides of pentavalent V, the gap in r²SCAN was from 13% narrower than the measured one to 30% wider, and more often wider."], "values": {"r²SCAN_gap_without_the_coupling_eV": 2.23, "r²SCAN_gap_with_the_coupling_eV": 2.2, "valence_top_at": "near k = (0.48, 0.01, −0.55)", "conduction_bottom_at": "zone-boundary point k = (0, 1, 0)", "valence_spin_splitting_meV": 0, "valence_spin_splitting_coefficient_α_eV_Å": 0, "conduction_spin_splitting_meV": 0, "conduction_spin_splitting_coefficient_α_eV_Å": 0}, "structure": {"cell": {"a": 7.191, "b": 9.999, "c": 7.254, "beta": 112.95}, "sites": [["Tl", "4a", 0, 0, 0], ["Pb", "4e", 0, 0.3241, 0.25], ["V", "4e", 0, 0.6797, 0.25], ["O", "4e", 0, 0.0956, 0.25], ["O", "8f", 0.1171, 0.2215, 0.6288], ["O", "8f", 0.1669, 0.4213, 0.9246]], "relaxed_in": "r²SCAN", "starting_structure": "a calculated one from the Alexandria database"}, "ground_state": {"method": "r²SCAN", "program": "dft", "energy_above_hull_meV_per_atom": 0, "magnetic_order": "none"}, "notes_on_the_results": {"notes": ["Without the coupling, neither edge is a threefold level that lies clear of the other bands, so no split-off energy is given."]}, "run_times": {"this_property": ["r²SCAN+SOC single point with band energies (16 atoms, 45 k-points, with a search for the band edges over many further k-points): 22 s on 16 vCPUs (Intel Xeon)."]}}